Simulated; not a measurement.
{"formula": "NiCu", "space_group": "P4/mmm", "property": "orbital make-up of the electronic states", "method": {"name": "r²SCAN, with Löwdin's projections of the states", "program": "our DFT code", "known_error": "In our tests on 61 crystals, our DFT code and VASP agreed within 0.05 eV on a centre and 1 point on a share nine times in ten, but another choice of orbitals often changes a share by 10 to 60% of itself, and typically moves a centre by 0.1 eV, or by 0.3 for an early metal's d and 0.7 for a metal's p."}, "notes": ["Our DFT code projects the states on free atoms' orbitals, made orthogonal by Löwdin's method, and our own script averages over energy, so counts and shares are approximate.", "A shell's centre is the mean energy of the middle 80% of its filled states, over all its element's atoms, and its marks are the means around their 10% and 90% points. Its count includes its share of the bonds, so a formally empty shell has one too.", "Energies are from the Fermi level, and states are counted down to −12 eV. A shell may have gaps between its marks, so its centre is a mean and needn't be a level. Weight in a distant band can pull a mark far out, and the centre too.", "Densities of states are of both spins, and are converged to about 5%, except beside narrow peaks and in dips. Those at the Fermi level are averaged over about 0.1 eV, so beside a steep edge they take in its tail.", "The rest of the states lies in shells that aren't named, such as most elements' outer s, or in no orbital, as between the atoms. Most metals' empty p shells aren't projected on, so their neighbours' counts and shares take in part of that weight."], "caution": "The crystal's structure or ground state is in some doubt; see the notes after the results.", "structure": {"cell": {"a": 2.484, "c": 3.533}, "sites": [["Ni", "1a", 0, 0, 0], ["Cu", "1d", 0.5, 0.5, 0.5]], "relaxed_in": "r²SCAN", "starting_structure": "a calculated one from the Alexandria database"}, "values": {"filled_shells": {"Ni 3d": {"electrons_per_atom": 8.9, "centre_eV": -1.52, "lower_mark_eV": -3.8, "upper_mark_eV": -0.3}, "Cu 3d": {"electrons_per_atom": 9.7, "centre_eV": -3.02, "lower_mark_eV": -4.4, "upper_mark_eV": -1.3}}, "states_at_the_fermi_level_per_eV_per_atom": 0.92, "mean_states_per_eV_per_atom_in_ranges_from_the_fermi_level": {"−1.5 to 0 eV": 2.13, "−0.3 to 0 eV": 1.66, "0 to 0.3 eV": 0.66, "0 to 1.5 eV": 0.39}, "shares_at_the_fermi_level_percent": {"Ni 3d": 69, "Cu 3d": 16, "the rest": 15}, "states_at_the_fermi_level_per_eV_per_atom_of_its_element": {"Ni 3d": 1.28, "Cu 3d": 0.29}}, "ground_state": {"method": "r²SCAN", "program": "our DFT code", "energy_above_hull_meV_per_atom": 80, "magnetic_order": "ferromagnetic"}, "notes_on_the_results": {"notes": ["Within 1.5 eV of the Fermi level the density of states, per eV and atom and averaged over about 0.1 eV, is highest (2.79) at −0.55 eV. Within 1.5 eV of the Fermi level it is lowest (0.26) at +1.15 eV.", "The remaining notes are on the crystal's structure and ground state.", "The crystal's relaxation began in space group Pm-3m with 2 atoms in the primitive cell, and didn't keep that symmetry.", "Another structure of this formula, one from the Materials Project in space group R-3m, lies 41 meV per atom below the crystal.", "DFT often gives a metal weak moments that the real one lacks, so this one's may not be real."]}, "run_times": {"this_property": ["Our DFT code, r²SCAN single point with density of states (4 atoms, 980 k-points, 6,760-point k-mesh for the density of states, spin-polarised): 51 s on 4 vCPUs (AMD EPYC)."]}}